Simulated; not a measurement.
{"series": "A vacancy of N, in a stack of monoclinic HfO₂(010) between TiN(001) electrodes, by its depth", "what_changes": "its depth", "about": "These values are gathered from the members' own records, and the series may have further members that aren't given here. A pair of members is compared in the methods that have both. The methods disagree on it if two put it in opposite orders, each by more than any stated margin, and it's otherwise too close to tell if one is within that margin. Signs are counted likewise. A percentage is null where the mean size is within the margin. Agreement between methods doesn't show that they're right.", "quantities": [{"quantity": "the formation energy at the electrode's Fermi level, with atoms from their elements, in eV", "methods_and_checks": ["Plane-wave PAW DFT, with waves that fade out about a cutoff of 510 eV and end at 561, a shifted 2×2×1 k-mesh and 0.2 eV of Gaussian smearing, extrapolated to none. The meta-GGA r²SCAN relaxed all the atoms, and so did the screened hybrid HSE06 for a defect that was put over 3.5 Å into the oxide. The other values, with the meta-GGA LAK's and the GGA PBEsol's, are single points on r²SCAN's structures. Each functional's last run had a search for lower electronic states, and a free spin unless a note says otherwise. A hybrid gives the oxide the widest gap of these, and is the least suited to the metal. Against 10 measured barriers for electrons, in stacks with stoichiometric interfaces, HSE06 was 1.34 eV off on average (42% of their size), mostly too low. That failed our check, as it did no better between like cases than predicting no change. Against 8 measured barriers for electrons, in stacks with oxidised interfaces, HSE06 was 0.80 eV off on average (25% of their size), mostly too low. That failed our check, as it did no better between like cases than predicting no change. A defect's shift of the barrier had the measured sign in 9 of 9 cases in HSE06, as a median over sites, though 7 of those medians were under 0.1 eV. No formation energy or size of a shift was checked. The cell is neutral, so any charge on the defect comes from the electrodes, whose Fermi level sets it. Every value is for this cell's 9.4 × 10¹³ defects per cm², with no correction to a lone defect. Inside the oxide that density favours smaller charges, lowers a positive defect's levels and raises a negative one's. No value has vibrations or temperature. The electrode has drawn O outwards, so that the oxide's outer layers are rebuilt and have O vacancies of their own. "], "members": [{"member": "4.2 Å inside the electrode from interface 1, where N60 had six Ti", "note": "The clean oxide has filled states of its own in its gap, 0.6 eV under the Fermi level in r²SCAN.", "HSE06": 2.42, "LAK": 2.67, "r²SCAN": 2.82, "PBEsol": 2.59}, {"member": "in the electrode's outer plane at interface 1, where N109 had five Ti", "note": "The clean oxide has filled states of its own in its gap, 0.6 eV under the Fermi level in r²SCAN.", "HSE06": 2.88, "LAK": 3.13, "r²SCAN": 3.16, "PBEsol": 2.88}], "agreement": {"margin": 0.05, "all methods": {"on_each_member's_sign": {"agree": 2, "disagree": 0}, "on_each_pair's_order": {"agree": 1, "disagree": 0}}, "LAK against HSE06": {"on_each_member's_sign": {"agree": 2, "disagree": 0}, "on_each_pair's_order": {"agree": 1, "disagree": 0}, "mean_difference": 0.25, "mean_absolute_difference_as_percent_of_the_mean_size": 9.4, "mean_absolute_difference_in_changes_between_members_as_percent_of_their_mean_size": 0.0}, "r²SCAN against HSE06": {"on_each_member's_sign": {"agree": 2, "disagree": 0}, "on_each_pair's_order": {"agree": 1, "disagree": 0}, "mean_difference": 0.34, "mean_absolute_difference_as_percent_of_the_mean_size": 12.8, "mean_absolute_difference_in_changes_between_members_as_percent_of_their_mean_size": 26.1}, "PBEsol against HSE06": {"on_each_member's_sign": {"agree": 2, "disagree": 0}, "on_each_pair's_order": {"agree": 1, "disagree": 0}, "mean_difference": 0.085, "mean_absolute_difference_as_percent_of_the_mean_size": 3.2, "mean_absolute_difference_in_changes_between_members_as_percent_of_their_mean_size": 37.0}}}, {"quantity": "the shift of the electron barrier at the nearer interface, in eV", "methods_and_checks": ["Plane-wave PAW DFT, with waves that fade out about a cutoff of 510 eV and end at 561, a shifted 2×2×1 k-mesh and 0.2 eV of Gaussian smearing, extrapolated to none. The meta-GGA r²SCAN relaxed all the atoms, and so did the screened hybrid HSE06 for a defect that was put over 3.5 Å into the oxide. The other values, with the meta-GGA LAK's and the GGA PBEsol's, are single points on r²SCAN's structures. Each functional's last run had a search for lower electronic states, and a free spin unless a note says otherwise. A hybrid gives the oxide the widest gap of these, and is the least suited to the metal. Against 10 measured barriers for electrons, in stacks with stoichiometric interfaces, HSE06 was 1.34 eV off on average (42% of their size), mostly too low. That failed our check, as it did no better between like cases than predicting no change. Against 8 measured barriers for electrons, in stacks with oxidised interfaces, HSE06 was 0.80 eV off on average (25% of their size), mostly too low. That failed our check, as it did no better between like cases than predicting no change. A defect's shift of the barrier had the measured sign in 9 of 9 cases in HSE06, as a median over sites, though 7 of those medians were under 0.1 eV. No formation energy or size of a shift was checked. The cell is neutral, so any charge on the defect comes from the electrodes, whose Fermi level sets it. Every value is for this cell's 9.4 × 10¹³ defects per cm², with no correction to a lone defect. Inside the oxide that density favours smaller charges, lowers a positive defect's levels and raises a negative one's. No value has vibrations or temperature. The electrode has drawn O outwards, so that the oxide's outer layers are rebuilt and have O vacancies of their own. "], "members": [{"member": "4.2 Å inside the electrode from interface 1, where N60 had six Ti", "note": "The clean oxide has filled states of its own in its gap, 0.6 eV under the Fermi level in r²SCAN.", "HSE06": 0.01, "LAK": 0.01, "r²SCAN": 0.01, "PBEsol": 0.0}, {"member": "in the electrode's outer plane at interface 1, where N109 had five Ti", "note": "The clean oxide has filled states of its own in its gap, 0.6 eV under the Fermi level in r²SCAN.", "HSE06": -0.08, "LAK": -0.07, "r²SCAN": -0.07, "PBEsol": -0.06}], "agreement": {"margin": 0.02, "all methods": {"on_each_member's_sign": {"agree": 1, "disagree": 0, "too_close_to_tell": 1}, "on_each_pair's_order": {"agree": 1, "disagree": 0}}, "LAK against HSE06": {"on_each_member's_sign": {"agree": 1, "disagree": 0, "too_close_to_tell": 1}, "on_each_pair's_order": {"agree": 1, "disagree": 0}, "mean_difference": 0.005, "mean_absolute_difference_as_percent_of_the_mean_size": 11.1, "mean_absolute_difference_in_changes_between_members_as_percent_of_their_mean_size": 11.1}, "r²SCAN against HSE06": {"on_each_member's_sign": {"agree": 1, "disagree": 0, "too_close_to_tell": 1}, "on_each_pair's_order": {"agree": 1, "disagree": 0}, "mean_difference": 0.005, "mean_absolute_difference_as_percent_of_the_mean_size": 11.1, "mean_absolute_difference_in_changes_between_members_as_percent_of_their_mean_size": 11.1}, "PBEsol against HSE06": {"on_each_member's_sign": {"agree": 1, "disagree": 0, "too_close_to_tell": 1}, "on_each_pair's_order": {"agree": 1, "disagree": 0}, "mean_difference": 0.005, "mean_absolute_difference_as_percent_of_the_mean_size": 33.3, "mean_absolute_difference_in_changes_between_members_as_percent_of_their_mean_size": 33.3}}}]}